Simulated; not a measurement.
{"formula": "Ba2Pt9Al16", "space_group": "Immm", "property": "optical response and colour of a metal", "method": {"name": "r²SCAN", "program": "dft", "known_error": "In our tests on 21 metals, its reflectance near 633 nm missed the measured one by 4 percentage points in the median, but by 19 to 28 in copper, TiN and AuAl₂, and in an earlier test by 38 in VN."}, "notes": ["The spectrum is that of independent particles, without local fields or spin–orbit coupling. The free electrons' damping isn't calculated, but taken as 0.1 eV. The transitions between bands are smeared by 0.1 eV, and their lifetimes, which would smooth peaks and dips, are left out.", "A reflectance is a flat surface's at normal incidence, and the colour is that of its mirror reflection in daylight. They and ε are means over polarisations. The film is free-standing and has that mean ε, and the sunlight is AM1.5G. The sphere is far smaller than the wavelength, and a value for a range is a mean over photon energy.", "The lowest plasmon is taken as the first energy at which ε₁ rises through zero with an ε₂ under 2, or under 5 if that zero is sharp. The strongest peak of energy loss can lie far higher. Over 8 eV ε₁ often grazes zero, so the plasmon can be many eV wide, and another zero could have counted. Its energy hasn't been tested against measurement."], "values": {"unscreened_plasma_energy_of_free_electrons_eV": 4.22, "least_unscreened_plasma_energy_over_polarisations_eV": 2.18, "polarisation_of_plasmon_and_onset": "along a", "lowest_plasmon_eV": 16.48, "interband_onset_eV": null, "reflectance_percent": {"450 nm": 42, "550 nm": 50, "633 nm": 60, "650 nm": 61}, "permittivity_at_633_nm": {"ε1": -5.7, "ε2": 12}, "interband_ε2": {"0.5 eV": 70, "0.75 eV": 44, "1 eV": 34, "1.25 eV": 25, "1.5 eV": 21, "2 eV": 11, "3 eV": 10, "5 eV": 7.2}, "plasmonic_quality_−ε1/ε2_at_633_nm": 0.47, "colour_CIELAB": {"L*": 77, "a*": 4, "b*": 10, "C*": 11}, "sunlight_absorbed_by_an_opaque_piece_percent": 39, "daylight_through_a_10_nm_film_percent": 38, "width_of_hyperbolic_range_eV": 0.0, "absorption_of_a_small_sphere_in_water_um2_per_um3": {"400 to 700 nm": 22, "700 to 1350 nm": 5.0}, "mean_interband_ε2_from_800_to_2500_nm": 36}, "structure": {"cell": {"a": 4.183, "b": 12.17, "c": 18.536}, "sites": [["Ba", "4i", 0, 0, 0.2281], ["Pt", "2a", 0, 0, 0], ["Pt", "4h", 0, 0.2467, 0.5], ["Pt", "4j", 0.5, 0, 0.3822], ["Pt", "8l", 0, 0.3065, 0.343], ["Al", "4g", 0, 0.385, 0], ["Al", "4j", 0.5, 0, 0.0832], ["Al", "8l", 0, 0.1165, 0.3942], ["Al", "8l", 0, 0.1716, 0.0773], ["Al", "8l", 0, 0.3021, 0.2043]], "relaxed_in": "r²SCAN", "starting_structure": "a guess, made by putting other elements into another crystal's structure, and relaxing or resizing it with learned potentials"}, "ground_state": {"method": "r²SCAN", "program": "dft", "energy_above_hull_meV_per_atom": 8, "magnetic_order": "none"}, "notes_on_the_results": {"notes": ["The free electrons' plasma energy is 4.22 eV (6.0 along a, 3.5 along b and 2.2 along c). The plasmon is given for light polarised along a, where the crystal conducts best. That polarisation's ε₁ first rises through zero at 2.66 eV, but with an ε₂ of 6.8 that is too damped to count as a plasmon. The lowest zero that is sharp, or has little loss, is the plasmon at 16.48 eV.", "Up to 8 eV, the mean ε₂ of the transitions between bands has a local peak of 12 at 3.7 eV. For light polarised along a, the ε₂ of the transitions between bands is already over 1 at 0.3 eV, the lowest energy that is looked at, so no onset is given. A clear window, in which it stays under 1 just above the plasmon, is looked for only where the plasmon lies under 5 eV.", "At 633 nm, by axis, ε is −10 + 8.6i along a, −8.1 + 14i along b and 0.96 + 14i along c. Depending on the polarisation, it reflects 70% along a, 62% along b and 47% along c, a contrast of 23 points.", "The absorption of a small sphere of it in water has no strong, clear peak between 0.5 and 5 eV, but rises to 72 μm² per μm³ by 5 eV. The sphere's plasmon needs ε₁ near −3.5 and a small ε₂.", "From 1.90 eV to 3.00 eV, ε₁ is negative for one polarisation and positive for another, and that is the widest of several such stretches. But to count as hyperbolic it has to be larger in size than ε₂ in both, and no such range is 0.05 eV wide. Within that stretch it comes nearest at 2.44 eV, where ε is −2.2 + 6.3i along a, −2.0 + 11i along b and 4.4 + 13i along c."]}, "run_times": {"this_property": ["r²SCAN single point with independent-particle optics (27 atoms, 144 k-points, 313 bands, k·p interpolation between the k-points): 1.8 min on 16 vCPUs (AMD EPYC)."]}}